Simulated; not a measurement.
{"formula": "La3ReO8", "space_group": "Cmcm", "property": "elastic stiffness", "method": {"name": "r²SCAN, from the stresses under small strains with the atoms relaxed, at 0 K", "program": "dft", "known_error": "In our tests of r²SCAN on semiconductors and insulators without moments, the bulk modulus was typically 6% from the measured one (167 crystals), and the shear modulus 4%, mostly too high (57)."}, "notes": ["The values leave out spin–orbit coupling.", "The remaining notes are on the crystal's structure and ground state.", "The gap in r²SCAN is typically 20 to 30% too narrow, by our tests."], "caution": "Some of these results are doubtful; see the notes after them.", "structure": {"cell": {"a": 8.69, "b": 12.465, "c": 6.23}, "sites": [["La", "4c", 0, 0.1027, 0.25], ["La", "8g", 0.2238, 0.3847, 0.25], ["Re", "4c", 0, 0.6803, 0.25], ["O", "4c", 0, 0.5345, 0.25], ["O", "4c", 0, 0.8365, 0.25], ["O", "8e", 0.1641, 0, 0], ["O", "8f", 0, 0.3042, 0.0472], ["O", "8g", 0.217, 0.6877, 0.25]], "relaxed_in": "r²SCAN", "starting_structure": "a calculated one from the Materials Project"}, "values": {"bulk_modulus_GPa": null, "shear_modulus_GPa": null, "young_modulus_GPa": null, "poisson_ratio": null, "elastically_stable": null, "elastic_constants_GPa": null, "density_g_per_cm3": 7.19}, "ground_state": {"method": "r²SCAN", "program": "dft", "energy_above_hull_meV_per_atom": 17, "magnetic_order": "none"}, "notes_on_the_results": {"notes": ["A strain of about 1% moves atoms by up to 0.33 Å, and that cell ends about 10 meV per atom below the relaxed crystal. So the crystal is unstable, or only a small barrier keeps it from a lower structure, and there are no reliable elastic constants. Atoms of the site O2, counting that element's sites in the structure's order, move furthest, one of them roughly along c, under the strain ε₁ = −0.7%, ε₂ = +0.7%, ε₄ = −1.2%, ε₅ = −0.9%, ε₆ = −0.5% (x along a and y in the plane of a and b).", "A linear fit to the stresses all the same gives, in GPa, C₁₁ = 214, C₁₂ = 133, C₁₃ = 88.4, C₂₂ = 170, C₂₃ = 97.1, C₃₃ = 203, C₄₄ = −59.0, C₅₅ = −230, C₆₆ = 69.3 (atoms relaxed under strains of about 1%, x along a and y in the plane of a and b). By those the crystal would be mechanically unstable, but such a fit can't show that it is. These numbers may be far off, and don't count as results.", "That fit includes the lower structure's stress, so its numbers aren't this crystal's.", "The remaining notes are on the crystal's structure and ground state.", "The crystal's relaxation began in space group P2_1/m with 24 atoms in the primitive cell, and ended within 0.03 Å of the higher symmetry of space group Cmcm.", "The crystal lies 17 meV per atom above another structure of this formula, one built by analogy with a form of Pr₃ReO₈, in space group P2_1/c."]}, "run_times": {"this_property": ["r²SCAN relaxation in a fixed cell for the elastic constants, 8 runs (24 atoms, 60 k-points): from 21 s (6 steps) to 42 s (8 steps) on 16 vCPUs (AMD EPYC), summing to 4.1 min."]}}